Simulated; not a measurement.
{"formula": "Ba6GeP2", "space_group": "C2/m", "property": "magnetic ground state among collinear orders", "method": {"name": "r²SCAN+rVV10", "program": "dft", "known_error": "On insulators without a U in our tests, it told rightly whether a magnet has a net moment or is an antiferromagnet in 124 of 135, missed measured ordered moments by 0.4 μB on average, and gave an order to 9 of 22 that really have none. Its competing phases and elements may have used any of our builds. Put on one zero, their energies agreed within 0.13 meV per atom in nine of ten, but about one magnetic run in fifty ended in another state."}, "notes": ["The moments are spins alone, and a site's is that within a sphere whose radius is about 0.4 of its atom's shortest bond.", "A label such as Ba1 counts that element's sites, in the structure's order."], "caution": "Some of these results are doubtful; see the notes after them.", "values": {"magnetic_order": "antiferromagnetic", "kind_of_order_is_decided_in_this_method": true, "net_moment_μB_per_formula_unit": 0.0, "site_moments_μB": {"Ba1": [0.04, -0.04], "Ba2": [0.01, -0.01], "Ba3": [0.02, -0.02]}, "list_of_orders": [{"order": "the ground state's order (spins opposed in all of the Ba3–Ba3 pairs at 3.82 Å, all of the Ba1–Ba1 pairs at 4.09 Å and all of the Ba3–Ba3 pairs at 5.47 Å)", "energy_meV_per_magnetic_atom": -8.9}, {"order": "spins opposed in none of the Ba3–Ba3 pairs at 3.82 Å and half at 5.47 Å", "energy_meV_per_magnetic_atom": -7.9}, {"order": "spins opposed in all of the Ba3–P pairs at 3.15 Å, all of the Ba3–Ba3 pairs at 3.82 Å, none of the Ba1–Ba1 pairs at 4.09 Å and all of the Ba3–Ba3 pairs at 5.47 Å", "energy_meV_per_magnetic_atom": -6.1}, {"order": "parallel spins", "energy_meV_per_magnetic_atom": 0}]}, "structure": {"cell": {"a": 16.089, "b": 5.956, "c": 10.754, "beta": 125.06}, "sites": [["Ba", "4i", 0.0414, 0, 0.7196], ["Ba", "4i", 0.2502, 0, 0.3593], ["Ba", "4i", 0.3611, 0, 0.926], ["Ge", "2a", 0, 0, 0], ["P", "4i", 0.1744, 0, 0.5831]], "relaxed_in": "r²SCAN+rVV10", "starting_structure": "a calculated one from the Alexandria database"}, "ground_state": {"method": "r²SCAN+rVV10", "program": "dft", "energy_above_hull_meV_per_atom": 105}, "notes_on_the_results": {"notes": ["By their coarse meshes of k-points, the list's energies can be several meV off.", "Spins are opposed in all of the Ba3–Ba3 pairs at 3.79 Å and in all of the Ba1–Ba1 pairs at 4.10 Å. Each spin is spread over several atoms or lies between them. The spin density's absolute value adds up to 1.54 μB per formula unit, and the moments within atomic spheres, without their signs, to 0.14. The state that counts as parallel spins has a net moment of 1.86 μB per formula unit.", "This is the lowest state found from 18 collinear starts. The list's distances and energies, per magnetic atom, are from rougher runs with fewer k-points, on the structure relaxed from parallel spins. With the two compared states relaxed and with the full k-points, this state lies 8.9 meV per magnetic atom below parallel spins. Most of the moment lies outside the spheres of the atoms that count as magnetic, so these energies aren't couplings between those atoms' spins. The list leaves out the starts that lost their opposed spins, or that were compared only on other k-points, and some higher states. In the list, the state at 0 is a metal. The atoms that count as magnetic here are 2/3 of the Ba."]}}